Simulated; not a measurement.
{"formula": "Ba2Sr6PtIn", "space_group": "Fm-3m", "property": "magnetic ground state among collinear orders", "method": {"name": "r²SCAN", "program": "dft", "known_error": "On metals with no moment on V to Ni or in an f shell in our tests, it told rightly whether a magnet has a net moment or is an antiferromagnet in 4 of 7, gave moments to 7 of 18 that have no magnetic order, and made weak magnets' moments several times too large. Its competing phases and elements may have used any of our builds. Put on one zero, their energies agreed within 0.13 meV per atom in nine of ten, but about one magnetic run in fifty ended in another state."}, "notes": ["The moments are spins alone, and a site's is that within a sphere whose radius is about 0.4 of its atom's shortest bond.", "The values with spin–orbit coupling rest on a further run, with no atom moved and the spins started along c. All the others leave it out.", "r²SCAN can give a metal moments that are too large, or that the real one lacks, and can choose the wrong order."], "caution": "Some of these results are doubtful; see the notes after them.", "structure": {"cell": {"a": 12.72}, "sites": [["Ba", "8c", 0.25, 0.25, 0.25], ["Sr", "24e", 0.2354, 0, 0], ["Pt", "4a", 0, 0, 0], ["In", "4b", 0.5, 0.5, 0.5]], "relaxed_in": "r²SCAN", "starting_structure": "a calculated one from the Alexandria database"}, "values": {"magnetic_order": "ferromagnetic", "kind_of_order_is_decided_in_this_method": false, "net_moment_μB_per_formula_unit": 0.35, "magnetisation_T": 0.008, "site_moments_μB": {"Ba": -0.11, "Pt": -0.05, "In": 0.33}, "spin_polarisation_at_fermi_level_percent": -43, "with_spin_orbit": {"sizes_of_spin_moments_μB": {"In": 0.34}, "net_spin_moment_μB_per_formula_unit": 0.59}, "without_it_on_the_same_k_points": {"sizes_of_spin_moments_μB": {"In": 0.34}, "net_spin_moment_μB_per_formula_unit": 0.63}, "list_of_orders": [{"order": "parallel spins", "energy_meV_per_magnetic_atom": 0}, {"order": "spins opposed in 1/4 of the In–In pairs at 9.00 Å", "energy_meV_per_magnetic_atom": 88}, {"order": "no moments", "energy_meV_per_magnetic_atom": 246}]}, "ground_state": {"method": "r²SCAN", "program": "dft", "energy_above_hull_meV_per_atom": 82}, "notes_on_the_results": {"notes": ["By their coarse meshes of k-points, the list's energies can be several meV off.", "The polarisation is averaged over about 0.1 eV, and is negative since it favours the minority spin.", "The magnetic order is undecided, since the runs disagree on how the lowest states rank. One of them has no net moment, and the values are for another.", "No order of the spins is lower than this one, of those found from five collinear starts. The list's distances and energies, per In, are from rougher runs with fewer k-points, on the structure relaxed from parallel spins. With the two compared states relaxed and with the full k-points, the best other state of this shape, which has no moments, lies 215 meV per In higher. One start in a larger cell lost its opposed spins and ended 13.5 meV per In below this state, in a structure of lower symmetry. That is no order of the spins, and isn't counted. An order that turns over less often, as with two layers up and two down, or unevenly, as with one spin in four, lies closer to parallel spins, at +88 meV per In in the rougher runs, but isn't counted as the best other state.", "Its states at the Fermi level have no value with spin–orbit coupling, since the ground state and the further runs with it and without it don't all have the same net moment, which may or may not be the coupling's doing."]}}